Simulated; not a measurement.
{"formula": "V3Mo2Cr", "space_group": "Cmmm", "property": "Bader charges", "method": {"name": "r²SCAN, with Bader's analysis of the density", "program": "our DFT code", "known_error": "In our tests on over 100 crystals, our DFT code's and VASP's mean charges of an element differed by 0.01 e in the median, and by about 0.3 e at most, in perchlorates, where our DFT code's match a calculation with all the electrons."}, "notes": ["Sites are numbered by element in the order of the structure's list, and are given only where an element's atoms differ by 0.05 e or more.", "A Bader charge is not an oxidation state: in a salt it's usually smaller, and in an alloy it also counts how the atoms share the space.", "Our own script averages the atoms' charges, and gives any maximum of the density on a bond between two like atoms of a non-metal or metalloid to those atoms.", "Electrons between the atoms, as in an electride, count as an atom's unless the density has a maximum there.", "The remaining notes are on the crystal's structure and ground state.", "r²SCAN puts the magnetic metals Cr, Fe and Co too low in energy beside many of their compounds, so one that has been made can seem unstable, most of all where that element is among its competing phases.", "r²SCAN can give a metal moments that are too large, or that the real one lacks, and can choose the wrong order."], "values": {"mean_charges_e": {"V": 0.45, "Mo": -0.57, "Cr": -0.22}, "charges_of_unlike_sites_e": {"Mo1": -0.48, "Mo2": -0.78, "Mo3": -0.51}, "mean_basin_volumes_Å3": {"V": 11.7, "Mo": 17.2, "Cr": 13.4}}, "structure": {"cell": {"a": 4.357, "b": 9.069, "c": 8.391}, "sites": [["V", "4k", 0, 0, 0.2573], ["V", "8n", 0, 0.3313, 0.2583], ["Mo", "2b", 0.5, 0, 0], ["Mo", "2c", 0.5, 0, 0.5], ["Mo", "4i", 0, 0.1664, 0], ["Cr", "4j", 0, 0.1674, 0.5]], "relaxed_in": "r²SCAN", "starting_structure": "a calculated one from the Alexandria database"}, "ground_state": {"method": "r²SCAN", "program": "our DFT code", "energy_above_hull_meV_per_atom": 70, "magnetic_order": "antiferromagnetic"}, "run_times": {"this_property": ["Our DFT code, r²SCAN single point with Bader charges (24 atoms, 320 k-points, spin-polarised): 3.0 min on 16 vCPUs (Intel Xeon)."]}}